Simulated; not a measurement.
{"formula": "Ba2RhGa7", "space_group": "P-4m2", "property": "optical response and colour of a metal", "method": {"name": "r²SCAN", "program": "dft", "known_error": "In our tests on 21 metals, its reflectance near 633 nm missed the measured one by 4 percentage points in the median, but by 19 to 28 in copper, TiN and AuAl₂, and in an earlier test by 38 in VN."}, "notes": ["The spectrum is that of independent particles, without local fields or spin–orbit coupling. The free electrons' damping isn't calculated, but taken as 0.1 eV. The transitions between bands are smeared by 0.1 eV, and their lifetimes, which would smooth peaks and dips, are left out.", "A reflectance is a flat surface's at normal incidence, and the colour is that of its mirror reflection in daylight. They and ε are means over polarisations. The film is free-standing and has that mean ε, and the sunlight is AM1.5G. The sphere is far smaller than the wavelength, and a value for a range is a mean over photon energy.", "The lowest plasmon is taken as the first energy at which ε₁ rises through zero with an ε₂ under 2, or under 5 if that zero is sharp. The strongest peak of energy loss can lie far higher. Over 8 eV ε₁ often grazes zero, so the plasmon can be many eV wide, and another zero could have counted. Its energy hasn't been tested against measurement."], "structure": {"cell": {"a": 4.532, "c": 10.603}, "sites": [["Ba", "2g", 0, 0.5, 0.2448], ["Rh", "1a", 0, 0, 0], ["Ga", "1b", 0.5, 0.5, 0], ["Ga", "1c", 0.5, 0.5, 0.5], ["Ga", "1d", 0, 0, 0.5], ["Ga", "2g", 0, 0.5, 0.6324], ["Ga", "2g", 0, 0.5, 0.887]], "relaxed_in": "r²SCAN", "starting_structure": "a calculated one from the Alexandria database"}, "values": {"unscreened_plasma_energy_of_free_electrons_eV": 3.76, "least_unscreened_plasma_energy_over_polarisations_eV": 2.68, "polarisation_of_plasmon_and_onset": "across c", "lowest_plasmon_eV": 11.93, "interband_onset_eV": null, "reflectance_percent": {"450 nm": 53, "550 nm": 61, "633 nm": 63, "650 nm": 63}, "permittivity_at_633_nm": {"ε1": -9.2, "ε2": 24}, "interband_ε2": {"0.5 eV": 54, "0.75 eV": 48, "1 eV": 31, "1.25 eV": 22, "1.5 eV": 31, "2 eV": 22, "3 eV": 13, "5 eV": 7.0}, "plasmonic_quality_−ε1/ε2_at_633_nm": 0.39, "colour_CIELAB": {"L*": 82, "a*": -1, "b*": 7, "C*": 7}, "sunlight_absorbed_by_an_opaque_piece_percent": 39, "daylight_through_a_10_nm_film_percent": 23, "width_of_hyperbolic_range_eV": 0.0, "absorption_of_a_small_sphere_in_water_um2_per_um3": {"400 to 700 nm": 16, "700 to 1350 nm": 4.7}, "mean_interband_ε2_from_800_to_2500_nm": 35}, "ground_state": {"method": "r²SCAN", "program": "dft", "energy_above_hull_meV_per_atom": 69, "magnetic_order": "none"}, "notes_on_the_results": {"notes": ["The free electrons' plasma energy is 3.76 eV (4.2 across c and 2.7 along c). The plasmon is given for light polarised across c, where the crystal conducts best. That polarisation's ε₁ first rises through zero at 1.27 eV, but with an ε₂ of 22 that is too damped to count as a plasmon. The lowest zero that is sharp, or has little loss, is the plasmon at 11.93 eV.", "Up to 8 eV, the mean ε₂ of the transitions between bands has a local peak of 38 at 1.6 eV. For light polarised across c, the ε₂ of the transitions between bands is already over 1 at 0.3 eV, the lowest energy that is looked at, so no onset is given. A clear window, in which it stays under 1 just above the plasmon, is looked for only where the plasmon lies under 5 eV.", "At 633 nm, by axis, ε is −14 + 27i across c and 1.3 + 17i along c. Depending on the polarisation, it reflects 70% across c and 49% along c, a contrast of 20 points by the unrounded values.", "The absorption of a small sphere of it in water has no strong, clear peak between 0.5 and 5 eV, but rises to 77 μm² per μm³ by 5 eV. The sphere's plasmon needs ε₁ near −3.5 and a small ε₂.", "From 2.59 eV to 3.19 eV, ε₁ is negative for one polarisation and positive for another, and that is the widest of several such stretches. But to count as hyperbolic it has to be larger in size than ε₂ in both, and no such range is 0.05 eV wide. Within that stretch it comes nearest at 3.00 eV, where ε is −4.9 + 13i across c and 3.8 + 14i along c."]}, "run_times": {"this_property": ["r²SCAN single point with independent-particle optics (10 atoms, 256 k-points, 128-point k-mesh for the optics, 142 bands, k·p interpolation between the k-points): 1.8 min on 4 vCPUs (Intel Xeon)."]}}